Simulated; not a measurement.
{"material": "amorphous SiO₂/largely crystalline HfO₂ with an oxide layer of P", "family": "dipole layers between amorphous silica and largely crystalline hafnia", "design": {"dopant": "P", "codopant": null, "share": 50}, "added_cations_1e14_per_cm2": {"P": 7.26}, "method": "Learned potentials made this structure. NEP89 quenched the two films, and PET-MAD relaxed them, and then, with every mass set to 25 u, melted the middle of the stack at 5000 K, held it at 3200 K for 4.5 ps, cooled it to 1400 K in 9 ps and then to 100 K, and relaxed it. r²SCAN at 500 eV (PAW, Γ point, dipole correction) then relaxed it for up to 12 steps, towards 0.12 eV/Å. Atoms tagged 0 stayed where the potentials put them, and those tagged 2 moved as one body. The undoped stacks' and crystalline oxides' values were calculated beforehand in the DFT code, with the same PAW files. A threshold shift is the vacuum step of a blank, which is the same stack with a layer of HfO₂, less this stack's. In trials with P alone, no chain of bonds joined the silica to the hafnia in 3 of 16 cells. The shift of such a cell is that of two separate faces with the oxide between them, and not of a bonded gate stack.", "check_against_measurements": "This method missed its check: for six elements, differences between mean shifts were 0.32 V off, where 0.25 was allowed and predicting no change gives 0.44. That supports a large change's direction, and not its size. The other quantities are unchecked. No measured shift was compared for P.", "limits": "There is no silicon channel, gate metal or fixed charge, and the layer was put at the interface by hand. The potentials have no explicit long-range electrostatics. PET-MAD's energies favour large dipoles more than r²SCAN's do, so it probably exaggerates differences between layers. The slab's free faces can set its gap. The melt's height is fixed by an assumed volume for each oxide, which the added thickness mostly repeats.", "note": "This is one small glass. Its step scatters from glass to glass by 0.6 to 1.2 V, depending on the layer, so only the mean of many is a prediction. A state's shares are as the DFT code divides it among the atoms, and another division would give other shares.", "zero_of_the_shifts": "The blank only adds HfO₂ to HfO₂, which should shift nothing, yet its vacuum step lies 0.26 ± 0.05 V from that of the stack with no layer, for an unknown cause. So the zero of these shifts is unsure by about that much, and those from the blank were mostly more negative than the measured ones.", "threshold_shift_of_all_cells_V": {"mean": -0.386, "standard_error": 0.126, "cells": 123, "mean_from_the_stack_with_no_layer": -0.117}, "r2SCAN": {"vacuum_step_hafnia_less_silica_eV": -2.445, "slab_gap_eV": 2.916, "highest_filled_state_shares": {"O": 0.96, "Si": 0.04, "Hf": 0.0, "P": 0.0}, "lowest_empty_state_shares": {"O": 0.45, "Si": 0.0, "Hf": 0.54, "P": 0.01}, "threshold_shift_V": 1.447, "largest_force_left_eV_per_angstrom": 0.089, "dopants": {"P": {"effective_coordination_number": 3.97, "oxygen_bond_angstrom": 1.536, "share_of_its_oxygens_on_Si": 0.1, "share_of_its_oxygens_on_Hf": 0.87}}, "Si_O_Si_bridges": 47, "oxygens_on_one_Si": 3, "O_O_bonds": 0}, "structure_from_the_learned_potentials": {"cell_angstrom": [10.5, 10.5, 31.0], "elements": "O O Si Si Si Si O Si O O O Si O O O O O O O O Si Si Si Si O O O O O O O Si O O O O O O Si O Si O O O Si Si Si Si O O Si Si Si O O O Si O O O O O O Si Si Si O O O O O O Hf O O O Hf O Hf O O Hf Hf O Hf O O O O Hf O Hf Hf O O O O O O O O O O O O O O O O Hf O O Hf Hf O Hf O O O O Hf Hf Hf O Hf Hf Hf Hf O O O O O O Hf O O O O Hf Hf O O Hf P O O O O O P O P O O O O O O P P O P O O O O P O O P O", "tags": "0100001111100111010100100100001000100110110110111110111110110001001100001121112222212221222111221122212121111112122221121212122112112221121121211111111111111111111111111111", "positions_angstrom": [[1.488, 1.186, 7.246], [3.719, 1.541, 10.159], [5.208, 3.607, 6.59], [2.001, 6.512, 8.811], [0.108, 1.765, 7.941], [2.524, 10.424, 7.02], [7.879, 4.346, 12.518], [8.385, 0.514, 12.474], [3.962, 3.45, 12.094], [3.754, 0.605, 12.549], [9.636, 3.211, 11.337], [10.142, 4.735, 8.241], [2.964, 9.984, 8.539], [9.226, 8.477, 10.776], [4.481, 9.574, 10.579], [8.334, 9.866, 13.679], [0.076, 7.246, 5.447], [6.755, 8.378, 15.054], [6.92, 10.474, 6.459], [5.24, 8.566, 12.861], [5.449, 0.636, 6.793], [6.545, 5.991, 6.732], [4.153, 5.086, 11.736], [3.738, 6.014, 6.455], [5.057, 3.62, 8.207], [6.796, 4.156, 10.325], [7.717, 6.801, 5.976], [5.443, 2.107, 6.114], [2.614, 6.814, 5.623], [1.752, 9.341, 6.089], [2.077, 7.228, 10.239], [5.653, 4.68, 9.27], [9.348, 0.839, 7.432], [1.266, 7.563, 7.815], [6.637, 8.043, 10.606], [9.539, 5.99, 7.42], [3.376, 6.123, 8.04], [2.683, 8.6, 12.36], [8.448, 4.336, 10.815], [9.103, 8.836, 6.562], [4.017, 9.516, 12.131], [0.248, 1.584, 9.557], [10.342, 3.314, 7.46], [9.919, 0.788, 12.049], [7.628, 3.309, 13.651], [9.23, 7.217, 6.376], [3.281, 1.979, 11.666], [6.326, 7.43, 12.094], [4.343, 5.117, 10.138], [8.98, 4.251, 9.228], [0.13, 1.979, 11.135], [4.172, 0.146, 9.418], [1.938, 7.219, 11.851], [7.622, 1.772, 13.155], [9.105, 5.847, 10.988], [0.365, 7.217, 12.357], [9.291, 7.193, 11.781], [7.96, 9.428, 8.656], [1.657, 2.151, 11.733], [7.576, 10.446, 11.185], [6.523, 4.466, 6.164], [3.907, 4.44, 6.027], [3.986, 0.092, 6.273], [7.83, 9.118, 10.234], [1.427, 7.761, 6.198], [8.323, 10.082, 7.23], [5.46, 6.047, 12.171], [2.825, 5.891, 12.279], [5.176, 6.732, 6.265], [1.083, 5.178, 8.851], [6.45, 5.825, 8.383], [5.37, 0.556, 8.412], [4.31, 1.73, 18.514], [2.487, 5.384, 21.964], [7.498, 4.24, 23.731], [10.268, 8.219, 19.576], [9.805, 8.113, 17.564], [3.138, 0.237, 17.547], [7.499, 8.021, 25.11], [0.504, 6.774, 23.528], [3.999, 4.246, 23.74], [5.749, 5.357, 24.014], [3.997, 8.024, 25.116], [3.922, 5.599, 19.934], [5.749, 0.113, 24.022], [0.499, 4.245, 23.74], [9.248, 1.475, 25.503], [5.241, 5.964, 14.791], [2.248, 1.48, 25.51], [3.998, 2.776, 25.134], [5.749, 1.477, 25.5], [10.009, 10.308, 19.99], [10.471, 7.714, 21.666], [1.044, 1.037, 19.947], [2.249, 9.172, 25.547], [2.249, 3.925, 25.553], [4.865, 8.404, 20.543], [5.522, 4.4, 16.695], [9.245, 3.92, 25.552], [0.502, 9.499, 23.73], [3.991, 1.527, 23.547], [8.935, 5.489, 19.394], [2.247, 6.73, 25.493], [8.461, 1.021, 19.874], [7.497, 1.522, 23.545], [9.473, 10.047, 17.987], [5.57, 5.363, 21.898], [4.846, 7.338, 17.2], [7.229, 7.807, 20.787], [4.789, 7.917, 15.321], [8.145, 6.998, 17.556], [3.987, 6.775, 23.53], [4.568, 5.615, 18.042], [0.501, 8.022, 25.115], [5.751, 9.168, 25.542], [2.249, 0.118, 24.028], [7.499, 9.495, 23.724], [9.573, 9.522, 21.744], [9.181, 8.659, 15.663], [3.997, 9.499, 23.73], [6.86, 1.916, 20.796], [0.499, 2.775, 25.135], [3.896, 4.017, 21.504], [9.25, 6.725, 25.482], [7.635, 0.491, 17.914], [9.249, 5.356, 24.014], [2.248, 5.362, 24.019], [3.603, 7.07, 21.433], [6.336, 10.275, 21.342], [5.752, 3.922, 25.553], [2.728, 5.577, 17.063], [1.891, 7.909, 21.28], [5.747, 6.728, 25.481], [0.5, 1.527, 23.547], [7.499, 2.773, 25.131], [6.668, 9.464, 18.998], [5.032, 2.788, 20.453], [9.248, 9.166, 25.54], [0.854, 7.174, 16.779], [7.528, 5.642, 21.094], [9.25, 0.112, 24.023], [1.319, 5.214, 15.198], [7.497, 6.769, 23.526], [2.205, 3.486, 16.174], [7.944, 9.332, 15.08], [7.639, 3.653, 21.023], [4.925, 1.391, 16.489], [6.312, 1.689, 18.795], [6.61, 5.445, 18.814], [8.487, 2.201, 17.168], [8.027, 5.62, 18.208], [2.788, 7.327, 15.206], [2.31, 1.12, 20.856], [8.738, 3.39, 14.936], [7.498, 10.498, 15.968], [6.189, 3.629, 14.408], [7.868, 7.322, 12.712], [2.582, 1.557, 15.513], [3.981, 9.845, 15.3], [3.643, 0.59, 16.132], [1.903, 6.375, 15.979], [3.782, 3.937, 14.972], [5.184, 4.493, 15.195], [2.456, 2.597, 21.276], [0.123, 3.336, 16.603], [2.152, 0.119, 21.956], [3.228, 3.269, 17.888], [6.301, 8.988, 20.438], [9.313, 6.022, 21.878], [3.511, 0.69, 20.017], [9.119, 3.329, 16.425], [8.432, 4.659, 17.02]]}, "structure_after_r2SCAN": {"cell_angstrom": [10.5, 10.5, 31.0], "elements": "O O Si Si Si Si O Si O O O Si O O O O O O O O Si Si Si Si O O O O O O O Si O O O O O O Si O Si O O O Si Si Si Si O O Si Si Si O O O Si O O O O O O Si Si Si O O O O O O Hf O O O Hf O Hf O O Hf Hf O Hf O O O O Hf O Hf Hf O O O O O O O O O O O O O O O O Hf O O Hf Hf O Hf O O O O Hf Hf Hf O Hf Hf Hf Hf O O O O O O Hf O O O O Hf Hf O O Hf P O O O O O P O P O O O O O O P P O P O O O O P O O P O", "tags": "0100001111100111010100100100001000100110110110111110111110110001001100001121112222212221222111221122212121111112122221121212122112112221121121211111111111111111111111111111", "positions_angstrom": [[1.488, 1.186, 7.246], [3.74, 1.542, 10.163], [5.208, 3.607, 6.59], [2.001, 6.512, 8.811], [0.108, 1.765, 7.941], [2.524, 10.424, 7.02], [7.927, 4.408, 12.487], [8.501, 0.57, 12.417], [4.013, 3.456, 12.109], [3.77, 0.612, 12.552], [9.68, 3.256, 11.342], [10.142, 4.735, 8.241], [2.964, 9.984, 8.539], [9.248, 8.521, 10.794], [4.502, 9.578, 10.584], [8.514, 9.895, 13.584], [0.076, 7.246, 5.447], [7.016, 8.509, 15.072], [6.92, 10.474, 6.459], [5.292, 8.594, 12.886], [5.449, 0.636, 6.793], [6.545, 5.991, 6.732], [4.17, 5.092, 11.737], [3.738, 6.014, 6.455], [5.057, 3.62, 8.207], [6.803, 4.169, 10.331], [7.717, 6.801, 5.976], [5.443, 2.107, 6.114], [2.614, 6.814, 5.623], [1.752, 9.341, 6.089], [2.09, 7.227, 10.239], [5.653, 4.68, 9.27], [9.348, 0.839, 7.432], [1.266, 7.563, 7.815], [6.661, 8.089, 10.615], [9.539, 5.99, 7.42], [3.376, 6.123, 8.04], [2.72, 8.594, 12.355], [8.463, 4.372, 10.796], [9.103, 8.836, 6.562], [4.036, 9.528, 12.128], [0.286, 1.622, 9.549], [10.342, 3.314, 7.46], [10.027, 0.821, 11.993], [7.844, 3.373, 13.639], [9.23, 7.217, 6.376], [3.322, 1.996, 11.664], [6.364, 7.437, 12.08], [4.349, 5.118, 10.144], [8.983, 4.24, 9.225], [0.192, 2.043, 11.108], [4.172, 0.146, 9.418], [1.96, 7.218, 11.846], [7.81, 1.825, 13.182], [9.12, 5.894, 10.93], [0.388, 7.224, 12.354], [9.32, 7.213, 11.764], [7.96, 9.428, 8.656], [1.707, 2.224, 11.721], [7.628, 10.515, 11.165], [6.523, 4.466, 6.164], [3.907, 4.44, 6.027], [3.986, 0.092, 6.273], [7.858, 9.16, 10.236], [1.427, 7.761, 6.198], [8.323, 10.082, 7.23], [5.461, 6.079, 12.171], [2.835, 5.885, 12.28], [5.176, 6.732, 6.265], [1.083, 5.178, 8.851], [6.45, 5.825, 8.383], [5.37, 0.556, 8.412], [4.603, 1.917, 18.473], [2.768, 5.611, 21.88], [7.774, 4.479, 23.641], [10.596, 8.432, 19.478], [10.138, 8.319, 17.463], [3.414, 0.396, 17.533], [7.775, 8.26, 25.02], [0.779, 7.013, 23.439], [4.274, 4.484, 23.651], [6.025, 5.595, 23.924], [4.272, 8.262, 25.026], [4.197, 5.804, 19.861], [6.025, 0.351, 23.933], [0.774, 4.483, 23.65], [9.524, 1.714, 25.413], [5.644, 6.077, 14.808], [2.523, 1.718, 25.42], [4.274, 3.014, 25.044], [6.024, 1.716, 25.411], [10.311, 10.528, 19.872], [10.769, 7.939, 21.558], [1.348, 1.265, 19.82], [2.524, 9.411, 25.457], [2.524, 4.163, 25.464], [5.164, 8.598, 20.45], [5.766, 4.521, 16.729], [9.521, 4.159, 25.462], [0.777, 9.737, 23.641], [4.267, 1.765, 23.457], [9.259, 5.641, 19.301], [2.523, 6.968, 25.404], [8.754, 1.224, 19.78], [7.773, 1.761, 23.455], [9.738, 10.24, 17.895], [5.849, 5.608, 21.808], [5.086, 7.543, 17.133], [7.542, 8.037, 20.648], [5.054, 8.056, 15.226], [8.498, 7.192, 17.487], [4.262, 7.013, 23.44], [4.861, 5.842, 17.984], [0.776, 8.261, 25.025], [6.026, 9.407, 25.452], [2.524, 0.357, 23.938], [7.774, 9.734, 23.634], [9.881, 9.748, 21.628], [9.467, 8.814, 15.583], [4.272, 9.738, 23.641], [7.164, 2.13, 20.705], [0.774, 3.014, 25.045], [4.171, 4.246, 21.4], [9.525, 6.964, 25.392], [7.899, 0.696, 17.81], [9.524, 5.594, 23.924], [2.524, 5.601, 23.929], [3.898, 7.289, 21.354], [6.619, 10.479, 21.234], [6.027, 4.16, 25.463], [3.016, 5.726, 17.003], [2.196, 8.142, 21.223], [6.022, 6.966, 25.391], [0.776, 1.766, 23.458], [7.774, 3.012, 25.041], [6.905, 9.681, 18.876], [5.321, 2.988, 20.399], [9.523, 9.404, 25.45], [1.178, 7.362, 16.679], [7.814, 5.864, 20.99], [9.526, 0.351, 23.934], [1.58, 5.345, 15.152], [7.772, 7.007, 23.437], [2.49, 3.632, 16.131], [8.201, 9.458, 15.024], [7.91, 3.878, 20.938], [5.24, 1.493, 16.478], [6.616, 1.917, 18.726], [6.927, 5.688, 18.733], [8.732, 2.4, 17.068], [8.35, 5.811, 18.123], [3.094, 7.402, 15.081], [2.584, 1.345, 20.766], [9.049, 3.544, 14.832], [7.799, 10.664, 15.875], [6.475, 3.67, 14.515], [7.896, 7.324, 12.703], [2.901, 1.707, 15.482], [4.245, 9.972, 15.296], [3.933, 0.724, 16.121], [2.197, 6.506, 15.902], [4.074, 4.121, 14.95], [5.491, 4.618, 15.213], [2.73, 2.825, 21.172], [0.394, 3.492, 16.548], [2.373, 0.362, 21.873], [3.461, 3.404, 17.852], [6.587, 9.203, 20.322], [9.589, 6.255, 21.781], [3.813, 0.887, 19.99], [9.4, 3.511, 16.33], [8.716, 4.854, 16.915]]}, "run_times": ["melt and quench of 2 cells with the learned potential PET-MAD, 64 runs (172 atoms): 2,562 to 6,478 s each on 4 vCPUs (AMD EPYC, Intel Xeon).", "r²SCAN relaxation, 127 runs (172 atoms): 106 to 929 s each on 16 vCPUs (AMD EPYC, Intel Xeon).", "HSE06 single point, 4 runs (172 atoms): 365 to 768 s each on 16 vCPUs (AMD EPYC, Intel Xeon)."]}